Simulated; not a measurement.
{"formula": "BaCe2O4", "space_group": "Pnma", "property": "Bader charges", "method": {"name": "r²SCAN+U (U = 1 eV on Ce), with Bader's analysis of the density", "program": "our DFT code", "known_error": "In our tests on over 100 crystals, our DFT code's and VASP's mean charges of an element differed by 0.01 e in the median, and by about 0.3 e at most, in perchlorates, where our DFT code's match a calculation with all the electrons."}, "notes": ["A Bader charge is not an oxidation state: in a salt it's usually smaller, and in an alloy it also counts how the atoms share the space.", "Our own script averages the atoms' charges, and gives any maximum of the density on a bond between two like atoms of a non-metal or metalloid to those atoms.", "The remaining notes are on the crystal's structure and ground state.", "In our tests on UO₂, CeO₂ and CeF₃, the gap in r²SCAN+U was about 1 to 3 eV too narrow (against the measured gaps in Chen and Kaltsoyannis, J. Phys. Chem. C 126, 11426, 2022; Lukens et al., Chemical Science, 2023; and Itoh et al., Journal of Luminescence, 2009).", "r²SCAN+U can choose the wrong magnetic order, or give one to a crystal that really has none."], "caution": "The crystal's structure or ground state is in some doubt; see the notes after the results.", "structure": {"cell": {"a": 10.675, "b": 3.645, "c": 12.57}, "sites": [["Ba", "4c", 0.249, 0.25, 0.1472], ["Ce", "4c", 0.0766, 0.25, 0.8878], ["Ce", "4c", 0.0795, 0.25, 0.3874], ["O", "4c", 0.0706, 0.25, 0.5765], ["O", "4c", 0.2878, 0.25, 0.8256], ["O", "4c", 0.3768, 0.25, 0.5181], ["O", "4c", 0.4857, 0.25, 0.2834]], "relaxed_in": "r²SCAN+U (U = 1 eV on Ce)", "starting_structure": "a calculated one from the Materials Project"}, "values": {"mean_charges_e": {"Ba": 1.52, "Ce": 2.06, "O": -1.41}, "mean_basin_volumes_Å3": {"Ba": 23.6, "Ce": 18.2, "O": 15.6}}, "ground_state": {"method": "r²SCAN+U", "program": "our DFT code", "energy_above_hull_meV_per_atom": 0, "magnetic_order": "ferromagnetic", "kind_of_order_is_decided_in_this_method": false}, "notes_on_the_results": {"notes": ["The remaining notes are on the crystal's structure and ground state.", "Learned potentials relaxed some other structures of this formula and put them higher, and DFT didn't calculate them, so one may still be lower.", "The magnetic order is undecided, since the lowest states are too close to rank with confidence.", "The gap depends on the order: in r²SCAN+U and on the same k-points, another state, with opposed spins and no net moment, has a gap that is 0.12 eV wider."]}, "run_times": {"this_property": ["Our DFT code, r²SCAN+U single point with Bader charges (28 atoms, 96 k-points, spin-polarised): 2.5 min on 16 vCPUs (AMD EPYC)."]}}